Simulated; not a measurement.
{"formula": "Sr2Cu4AuGe3", "space_group": "P-4m2", "property": "electric field gradients and quadrupole couplings", "method": {"name": "r²SCAN", "program": "dft", "known_error": "These runs use's own PAW data, which differ from the ground state's."}, "notes": ["The gradients are for atoms at rest. Vzz is the tensor's principal value of largest size. A coupling is the size of eQVzz/h, for the isotope's tabulated quadrupole moment Q (Stone, IAEA, INDC(NDS)-0833, 2021). A site's number counts its element's sites in the structure's order.", "Spin–orbit coupling is left out, which can move the gradients at and beside Au. In our tests it moved some heavy elements' by next to nothing, and Bi's in Bi₂Se₃ by over half."], "caution": "Some of these results are doubtful; see the notes after them.", "structure": {"cell": {"a": 4.31, "c": 10.086}, "sites": [["Sr", "2g", 0, 0.5, 0.2454], ["Cu", "1a", 0, 0, 0], ["Cu", "1b", 0.5, 0.5, 0], ["Cu", "2g", 0, 0.5, 0.6352], ["Au", "1c", 0.5, 0.5, 0.5], ["Ge", "1d", 0, 0, 0.5], ["Ge", "2g", 0, 0.5, 0.877]], "relaxed_in": "r²SCAN", "starting_structure": "a calculated one from the Alexandria database"}, "values": {"sites": {"Sr": {"Vzz_1e21_V_per_m2": 0.83, "asymmetry": 0.85, "isotope": "87Sr", "quadrupole_coupling_size_MHz": 6.14, "highest_NQR_line_MHz": 0.962}, "Cu1": {"Vzz_1e21_V_per_m2": 0.42, "asymmetry": 0.0, "isotope": "63Cu", "quadrupole_coupling_size_MHz": 2.25, "highest_NQR_line_MHz": 1.12}, "Cu2": {"Vzz_1e21_V_per_m2": 0.76, "asymmetry": 0.0, "isotope": "63Cu", "quadrupole_coupling_size_MHz": 4.04, "highest_NQR_line_MHz": 2.02}, "Cu3": {"Vzz_1e21_V_per_m2": -1.85, "asymmetry": 0.41, "isotope": "63Cu", "quadrupole_coupling_size_MHz": 9.85, "highest_NQR_line_MHz": 5.06}, "Au": {"Vzz_1e21_V_per_m2": 19.3, "asymmetry": 0.0, "Vzz_axis": "along c", "isotope": "197Au", "quadrupole_coupling_size_MHz": 255, "highest_NQR_line_MHz": 128}, "Ge1": {"Vzz_1e21_V_per_m2": -8.62, "asymmetry": 0.0, "isotope": "73Ge", "quadrupole_coupling_size_MHz": 40.8, "highest_NQR_line_MHz": 6.81}, "Ge2": {"Vzz_1e21_V_per_m2": 1.83, "asymmetry": 0.19, "isotope": "73Ge", "quadrupole_coupling_size_MHz": 8.68, "highest_NQR_line_MHz": 1.44}}}, "ground_state": {"method": "r²SCAN", "program": "dft", "energy_above_hull_meV_per_atom": 74, "magnetic_order": "none"}, "notes_on_the_results": {"notes": ["By Löwdin's projections in the DFT code, Au's d orbitals hold 9.70 electrons, and dxy + dx²−y² − (dxz + dyz)/2 − dz² is −0.01, with z along the axis of Vzz. These counts move charge from anions to cations, so they compare only between sites with like neighbours, and to about 0.03 electron. A positive imbalance makes Vzz more positive, but uneven p orbitals, which aren't counted, often outweigh it.", "The gradient at Au is less sure than the known error says. Those of linear gold(I) were 11 to 38% too small, and those of square-planar gold(III) up to 1.9 mm/s off, most of all where the measured one is near zero.", "At Sr, Cu1, Cu2, Cu3, Ge1 and Ge2, a coarser mesh of k-points may change the gradient by up to a quarter, or by 0.04 × 10²¹ V/m² where it is small.", "Where the asymmetry is near 1, Vzz's sign and axis say little."]}, "run_times": {"this_property": ["r²SCAN single point with electric field gradients (10 atoms, 2,250 k-points): 3.4 min on 4 vCPUs (Intel Xeon).", "r²SCAN single point with electric field gradients on a coarser k-mesh as a check (10 atoms, 968 k-points): 61 s on 4 vCPUs (Intel Xeon).", "r²SCAN single point (10 atoms, 486 k-points): 59 s on 4 vCPUs (Intel Xeon).", "Together these used 22 vCPU-minutes."]}}